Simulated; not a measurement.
{"formula": "KCdGeBr5", "space_group": "C2/c", "property": "relaxed structure and formation energy", "method": {"name": "r²SCAN+rVV10", "program": "dft"}, "notes": ["A learned potential took the relaxation's first steps, and DFT finished it. No distortion of lower symmetry was looked for, except any that an order of spins or orbitals brings, so the crystal may be unstable against one.", "The hull is built from a list of measured and predicted phases of these elements, in the same method. Most of those were relaxed by a learned potential and then loosely by DFT, which in a few left the potential's cell as it was.", "A label such as Br1 counts that element's sites, in the structure's order.", "The formation energy is relative to bcc K, hcp Cd, diamond Ge and solid Br₂.", "Our list of phases has no other structure of this formula, so none was compared.", "The gap of a halide in r²SCAN+rVV10 is typically 25 to 35% too narrow, by our tests."], "structure": {"cell": {"a": 9.2, "b": 12.329, "c": 10.125, "beta": 112.38}, "sites": [["K", "4e", 0, 0.3476, 0.25], ["Cd", "4e", 0, 0.6837, 0.25], ["Ge", "4a", 0, 0, 0], ["Br", "4e", 0, 0.0815, 0.25], ["Br", "8f", 0.1274, 0.2055, 0.6053], ["Br", "8f", 0.1864, 0.4387, 0.9573]], "relaxed_in": "r²SCAN+rVV10", "before_relaxation": {"source": "a calculated one from the Alexandria database", "space_group": "C2/c", "cell": {"a": 9.494, "b": 12.665, "c": 10.419, "beta": 113.3}, "sites": [["K", "4e", 0, 0.3382, 0.25], ["Cd", "4e", 0, 0.684, 0.25], ["Ge", "4a", 0, 0, 0], ["Br", "4e", 0, 0.0746, 0.25], ["Br", "8f", 0.1179, 0.2057, 0.6025], ["Br", "8f", 0.1878, 0.4443, 0.9438]]}}, "values": {"formation_energy_eV_per_atom": -1.051, "energy_above_hull_meV_per_atom": 67, "cohesive_energy_eV_per_atom": 2.77, "band_gap_eV": 2.48, "gap_is_direct": false, "least_direct_gap_eV": 2.64, "density_g_per_cm3": 3.9, "volume_Å3_per_atom": 33.19, "magnetic_order": "none", "dimensions_of_bonding": 3, "is_polar": false, "nearest_neighbours_Å": {"Cd–Br": 2.59, "Ge–Br": 2.72, "K–Br": 3.24}, "neighbours": {"K": "9 Br at 3.24 to 4.11 Å", "Cd": "4 Br (2 at 2.59 and 2 at 2.62 Å) [CdBr₄ tetrahedron, angles 99 to 117°]", "Ge": "6 Br (2 at 2.72, 2 at 2.82 and 2 at 2.85 Å) [GeBr₆ octahedron, angles 83 to 97°]", "Br1": "2 Ge at 2.72 Å (137° apart) and 1 K at 3.28 Å", "Br2": "1 Cd at 2.59 Å, 1 Ge at 2.82 Å (Cd–Br–Ge 118°) and 2 K at 3.24 and 3.76 Å", "Br3": "1 Cd at 2.62 Å, 1 Ge at 2.85 Å (Cd–Br–Ge 126°) and 2 K at 3.40 and 4.11 Å"}, "lowest_mixture_of_other_formulas": [{"formula": "KGeBr3", "space_group": "P2_1/m", "share_of_atoms": 0.625, "formation_energy_eV_per_atom": -1.161, "structure_is_from": "the Materials Project"}, {"formula": "CdBr2", "space_group": "P6_3mc", "share_of_atoms": 0.375, "formation_energy_eV_per_atom": -1.048, "structure_is_from": "the Materials Project"}], "energy_above_that_mixture_meV_per_atom": 67}, "notes_on_the_results": {"notes": ["Through its 4 Br, Cd shares corners with 4 Ge. Through its 6 Br, Ge shares corners with 4 Cd and 2 Ge (Ge–Br–Ge 137°). That count leaves out K.", "No moments survive from a start with parallel spins.", "The band gap is indirect, from the zone-boundary point k = (0, 1, 0) to Γ. The least direct gap lies at Γ. Here k is in the reciprocal axes of the conventional cell."], "on_the_method": {"known_error": "On compounds with a large volume per atom in our tests, it missed measured formation enthalpies by 0.06 eV per atom and volumes by 1.7% on average. Its competing phases and elements may have used any of our builds. Put on one zero, their energies agreed within 0.13 meV per atom in nine of ten, but about one magnetic run in fifty ended in another state."}}, "run_times": {"relaxation_and_ground_state": ["The learned potential PET-MAD, first guess at the structure, which DFT may not use (16 atoms): 13 s on 4 vCPUs (AMD EPYC).", "r²SCAN+rVV10 single point, 2 runs (16 atoms): 9 s (3×3×3 k-mesh, spin-polarised) and 14 s (84 k-points) on 16 vCPUs (Intel Xeon).", "r²SCAN+rVV10 relaxation (16 atoms, 3×3×3 k-mesh, 6 steps): 13 s on 16 vCPUs (Intel Xeon).", "r²SCAN+rVV10 single point with band energies, 2 runs (16 atoms, 3×3×3 k-mesh): 10 s (bands at 10 k-points) and 11 s (bands at 52 k-points) on 16 vCPUs (Intel Xeon).", "Together these used 16 vCPU-minutes."]}}